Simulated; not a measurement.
{"material": "P6/mmm TaB₂(10-11) on P6₃/mmc ScTe(10-10)", "family": "joints between two conductors", "design": {"substrate": "ScTe", "film": "TaB2", "fit": 1}, "method": "One abrupt interface between two stoichiometric slabs in vacuum, at 0 K, with the film strained to the substrate. Indices are on the axes of each space group's standard setting. Each crystal was relaxed beforehand in r²SCAN+rVV10 in VASP. The learned potential PET-MAD ranked its faces and endings, and with D3 chose the arrangement, and but for magnetic metals and some other magnets set the film's thinning and inner displacements and each slab's far face, which DFT holds as they are. r²SCAN+rVV10 in our DFT code (PAW, 480 eV, dipole correction) relaxed up to 6 Å on each side of the interface, and the same atoms of each slab alone, for up to three pairs of endings. The values are those of the pair with the highest work of separation less the cost of its two cuts, which is the potential's less what the bare slabs gain in DFT.", "check_against_measurements": {"summary": "The works were compared with published values for 30 pairs. The 6 pairs of solid elements, whose values rest on estimated surface energies, were 0.27 J/m² off (root mean square), but the 24 of a metal on a carbide, nitride or boride, mostly measured as liquid drops and then raised by 28% (the median by which the solid metals' calculated surface energies exceed their liquids' measured surface tensions), were 1.3 J/m² too high on average, and their differences hardly beat predicting none (1.15 against 1.26 J/m²). The work functions of 41 faces, nearly all of elements, were 0.31 eV off, and 0.11 eV too low on average. Works between other compounds, and the distance, are unchecked. About a fifth of the library was added after this comparison: most of its magnets, ordered alloys and semimetals, every crystal of over 24 atoms, and those with Pr, Nd or a noble gas.", "properties": {"work of separation": {"bar": "missed, with an error in a change of 1.18 J/m², against a bar of 0.45 and 1.44 for predicting no change", "least_change_taken_as_resolved": "1.45 J/m²"}, "contact potential": {"bar": "missed, with an error in a change of 0.41 eV, against a bar of 0.30 and 0.82 for predicting no change", "least_change_taken_as_resolved": "0.45 eV"}}}, "warnings": ["Nothing tests how far the two crystals would react in time, or whether this interface could be grown. Other faces, endings or oxygen contents can give very different values."], "substrate": {"formula": "ScTe", "space_group": "P6_3/mmc", "lattice_lengths_A": [4.122, 4.122, 13.718], "face": "(10-10)", "cells_in_the_ending": 1, "outer_planes_before_relaxing": "Te, Sc₂ at 1.2 Å, Te₂ at 2.4 Å", "on_the_relaxed_bare_face": "each element's outermost atom lies at a depth of 0.0 Å for Te and 1.3 Å for Sc", "bare_work_function_eV": 3.57}, "film": {"formula": "TaB2", "space_group": "P6/mmm", "lattice_lengths_A": [3.082, 3.082, 3.31], "face": "(10-11)", "cells_in_the_ending": 1, "outer_planes_before_relaxing": "B, Ta at 0.3 Å, B at 0.7 Å, B at 2.1 Å", "on_the_relaxed_bare_face": "each element's outermost atom lies at a depth of 0.0 Å for B and 0.4 Å for Ta", "note": "The lattice lengths are the unstrained crystal's, and the bare levels the strained film's.", "bare_work_function_eV": 4.47}, "fit": "9 cells of TaB₂(10-11) on 2 of ScTe(10-10), with [10-1-2] along [1-210], in 113.1 Å² and 226 atoms; the film is strained by −1.1% and −3.1% in the plane and +0.7% along its normal", "values": {"work_of_separation_J_per_m2": 1.11, "shortest_distance_across_A": 2.32, "contact_potential_eV": 0.9}, "standard_errors": {}, "definitions": {"work_of_separation_J_per_m2": "The energy to part the interface into two relaxed slabs, with the film still strained.", "shortest_distance_across_A": "The shortest distance between an atom of the substrate and one of the film.", "contact_potential_eV": "The film's work function less the substrate's, on the bare faces that join."}, "search": ["the learned potential PET-MAD, with D3's dispersion, relaxed 32 placings, and has a work of separation of 1.31 J/m² for this one", "ScTe ends, before relaxing and in one cell of its face, in Te, Sc₂ at 1.2 Å, Te₂ at 2.4 Å", "TaB₂ ends, before relaxing and in one cell of its face, in B, Ta at 0.3 Å, B at 0.7 Å, B at 2.1 Å"], "other_endings": [], "bonding": "shortest distance across 2.32 Å (B–Sc, the film's atom first); contacts within 1.17 times their covalent radii and 0.7 Å of both atoms' shortest: B–Sc 10.6 per nm² at 2.32–2.70 Å, Ta–Te 2.7 per nm² at 2.82–2.94 Å", "structure": {"cell_A": [[-8.244, 0.0, 0.0], [-4.122, -13.718, 0.0], [0.0, 0.0, 40.96]], "symbols": "Te Sc Sc Te Te Sc Sc Te Sc Sc Te Te Te Sc Sc Te Sc Sc Te Te Te Sc Sc Te Sc Sc Te Te Te Sc Sc Te Te Sc Sc Te Te Sc Sc Te Sc Sc Te Te Te Sc Sc Te Sc Sc Te Te Te Sc Sc Te Sc Sc Te Te Te Sc Sc Te B Ta B B Ta B B Ta B B Ta B B Ta B B Ta B B Ta B B Ta B B Ta B B Ta B B Ta B B Ta B B Ta B B Ta B B Ta B B Ta B B Ta B B Ta B B Ta B B Ta B B Ta B B Ta B B Ta B B Ta B B Ta B B Ta B B Ta B B Ta B B Ta B B Ta B B Ta B B Ta B B Ta B B Ta B B Ta B B Ta B B Ta B B Ta B B Ta B B Ta B B Ta B B Ta B B Ta B B Ta B B Ta B B Ta B B Ta B B Ta B B Ta B B Ta B B Ta B B Ta B B Ta B B Ta B", "substrate_atoms": 64, "positions_from_the_learned_potential_A": [[-6.19, -3.43, 6.6], [-8.25, -5.07, 7.95], [-8.25, -1.79, 7.96], [-6.19, -13.52, 8.6], [-6.19, -7.05, 8.61], [-4.13, -8.4, 10.15], [-4.13, -12.18, 10.15], [-4.12, -3.43, 10.22], [-6.18, -5.35, 11.09], [-6.18, -1.51, 11.09], [-6.19, -10.29, 11.09], [-8.25, -0.02, 12.42], [-4.12, -6.84, 12.43], [-6.18, -8.5, 13.54], [-6.18, -12.08, 13.54], [-6.18, -3.43, 13.54], [-8.24, -5.22, 14.73], [-8.24, -1.64, 14.73], [-8.24, -10.29, 14.73], [-6.18, -13.69, 15.9], [-6.18, -6.89, 15.9], [-4.1, -8.48, 17.17], [-4.1, -12.1, 17.17], [-4.15, -3.43, 17.14], [-6.2, -5.28, 18.18], [-6.23, -1.63, 18.12], [-6.14, -10.29, 18.02], [-4.22, -0.2, 19.57], [-8.34, -6.69, 19.58], [-6.25, -7.65, 21.4], [-6.25, -12.97, 21.4], [-7.82, -10.31, 20.89], [-2.06, -3.43, 6.6], [-4.13, -5.07, 7.95], [-4.13, -1.79, 7.96], [-10.31, -13.52, 8.6], [-10.31, -7.05, 8.61], [-8.25, -8.4, 10.15], [-8.25, -12.18, 10.15], [-8.25, -3.43, 10.22], [-2.06, -5.35, 11.09], [-2.06, -1.51, 11.09], [-10.31, -10.29, 11.09], [-4.12, -0.02, 12.42], [-8.25, -6.84, 12.43], [-10.31, -8.5, 13.54], [-10.31, -12.08, 13.54], [-2.06, -3.43, 13.54], [-4.12, -5.22, 14.73], [-4.12, -1.64, 14.73], [-4.12, -10.29, 14.73], [-10.3, -13.69, 15.89], [-10.31, -6.89, 15.89], [-8.25, -8.5, 17.15], [-8.25, -12.07, 17.16], [-8.27, -3.45, 17.14], [-2.11, -5.24, 18.14], [-2.07, -1.58, 18.17], [-10.31, -10.28, 18.26], [-8.2, -0.19, 19.63], [-4.09, -6.69, 19.64], [-10.12, -8.66, 21.34], [-10.11, -11.99, 21.35], [-4.33, -10.33, 21.18], [-5.87, -5.75, 34.36], [-4.14, -7.27, 33.92], [-6.52, -7.27, 34.15], [-7.59, -7.27, 32.27], [-5.83, -5.75, 31.93], [-8.17, -5.75, 31.6], [-5.16, -7.27, 30.2], [-7.5, -7.27, 29.86], [-5.71, -5.75, 29.51], [-6.8, -5.75, 28.11], [-5.01, -7.27, 27.77], [-7.35, -7.26, 27.42], [-4.33, -5.74, 26.02], [-6.67, -5.75, 25.66], [-4.89, -7.27, 25.34], [-5.99, -7.27, 23.87], [-4.23, -5.75, 23.67], [-6.6, -5.8, 23.19], [-10.0, -7.27, 34.36], [-8.27, -8.8, 33.92], [-10.64, -8.8, 34.15], [-3.46, -8.8, 32.27], [-9.95, -7.27, 31.93], [-4.04, -7.27, 31.6], [-9.28, -8.8, 30.2], [-3.38, -8.8, 29.86], [-9.84, -7.27, 29.51], [-2.67, -7.27, 28.11], [-9.13, -8.79, 27.77], [-3.22, -8.79, 27.41], [-8.46, -7.26, 26.04], [-2.54, -7.28, 25.66], [-9.02, -8.8, 25.36], [-10.11, -8.79, 23.85], [-8.34, -7.27, 23.7], [-2.44, -7.29, 23.24], [-10.0, -10.32, 34.36], [-8.27, -11.85, 33.92], [-10.64, -11.85, 34.15], [-11.71, -11.85, 32.27], [-9.95, -10.32, 31.93], [-4.04, -10.32, 31.6], [-9.28, -11.85, 30.2], [-11.62, -11.85, 29.86], [-9.84, -10.32, 29.51], [-10.92, -10.32, 28.11], [-9.13, -11.85, 27.77], [-11.46, -11.85, 27.41], [-8.45, -10.32, 26.05], [-10.78, -10.32, 25.66], [-9.02, -11.85, 25.36], [-10.11, -11.85, 23.86], [-8.34, -10.32, 23.67], [-10.64, -10.32, 23.25], [-5.87, -8.8, 34.36], [-4.14, -10.32, 33.92], [-6.52, -10.32, 34.15], [-7.59, -10.32, 32.27], [-5.83, -8.8, 31.93], [-8.17, -8.8, 31.6], [-5.16, -10.32, 30.2], [-7.5, -10.32, 29.86], [-5.71, -8.8, 29.51], [-6.8, -8.8, 28.11], [-5.01, -10.32, 27.78], [-7.35, -10.32, 27.43], [-4.33, -8.8, 26.04], [-6.67, -8.79, 25.72], [-4.9, -10.32, 25.37], [-6.01, -10.32, 23.97], [-4.22, -8.82, 23.66], [-6.57, -8.81, 23.4], [-10.0, -13.37, 34.36], [-4.14, -1.18, 33.92], [-6.52, -1.18, 34.15], [-7.59, -1.18, 32.27], [-9.95, -13.37, 31.93], [-4.04, -13.37, 31.6], [-5.16, -1.18, 30.2], [-7.5, -1.18, 29.86], [-9.84, -13.37, 29.51], [-10.92, -13.37, 28.11], [-5.01, -1.18, 27.76], [-7.34, -1.18, 27.41], [-8.46, -13.38, 26.04], [-10.79, -13.37, 25.66], [-4.91, -1.18, 25.34], [-5.98, -1.18, 23.65], [-8.34, -13.37, 23.7], [-10.69, -13.36, 23.25], [-5.87, -11.85, 34.36], [-4.14, -13.37, 33.92], [-6.52, -13.37, 34.15], [-7.59, -13.37, 32.27], [-5.83, -11.85, 31.93], [-8.17, -11.85, 31.6], [-5.16, -13.37, 30.2], [-7.5, -13.37, 29.86], [-5.71, -11.85, 29.51], [-6.8, -11.85, 28.11], [-5.01, -13.38, 27.77], [-7.35, -13.38, 27.42], [-4.33, -11.85, 26.04], [-6.67, -11.86, 25.72], [-4.89, -13.37, 25.34], [-5.99, -13.37, 23.87], [-4.22, -11.82, 23.66], [-6.57, -11.83, 23.4], [-5.87, -2.7, 34.36], [-4.14, -4.22, 33.92], [-6.52, -4.23, 34.15], [-7.59, -4.22, 32.27], [-5.83, -2.7, 31.93], [-8.17, -2.7, 31.6], [-5.16, -4.22, 30.2], [-7.5, -4.23, 29.86], [-5.71, -2.7, 29.51], [-6.8, -2.7, 28.11], [-5.01, -4.22, 27.76], [-7.34, -4.22, 27.41], [-4.33, -2.71, 26.01], [-6.67, -2.7, 25.67], [-4.91, -4.23, 25.33], [-5.98, -4.24, 23.43], [-4.22, -2.72, 23.69], [-6.61, -2.69, 23.23], [-1.75, -1.18, 34.36], [-8.27, -2.7, 33.92], [-2.4, -2.7, 34.15], [-3.46, -2.7, 32.27], [-1.7, -1.18, 31.93], [-4.04, -1.18, 31.6], [-1.04, -2.7, 30.2], [-3.38, -2.7, 29.86], [-1.59, -1.18, 29.51], [-2.67, -1.18, 28.11], [-0.89, -2.7, 27.76], [-3.22, -2.7, 27.41], [-8.45, -1.18, 26.02], [-2.55, -1.17, 25.66], [-9.03, -2.69, 25.33], [-1.86, -2.69, 23.44], [-8.35, -1.18, 23.68], [-2.48, -1.13, 23.18], [-1.75, -4.22, 34.36], [-8.27, -5.75, 33.92], [-2.4, -5.75, 34.15], [-3.46, -5.75, 32.27], [-1.7, -4.23, 31.93], [-4.04, -4.22, 31.6], [-9.28, -5.75, 30.2], [-3.38, -5.75, 29.86], [-1.59, -4.23, 29.51], [-2.67, -4.22, 28.11], [-9.13, -5.74, 27.76], [-3.22, -5.75, 27.41], [-8.45, -4.22, 26.01], [-2.55, -4.22, 25.68], [-9.03, -5.74, 25.34], [-1.86, -5.74, 23.66], [-8.35, -4.21, 23.69], [-2.49, -4.23, 23.24]], "relaxed_positions_A": [[-6.19, -3.43, 6.6], [-8.25, -5.07, 7.95], [-8.25, -1.79, 7.96], [-6.19, -13.52, 8.6], [-6.19, -7.05, 8.61], [-4.13, -8.4, 10.15], [-4.13, -12.18, 10.15], [-4.12, -3.43, 10.22], [-6.18, -5.35, 11.09], [-6.18, -1.51, 11.09], [-6.19, -10.29, 11.09], [-8.25, -0.02, 12.42], [-4.12, -6.84, 12.43], [-6.18, -8.5, 13.54], [-6.18, -12.08, 13.54], [-6.18, -3.43, 13.54], [-8.24, -5.22, 14.73], [-8.24, -1.64, 14.73], [-8.24, -10.29, 14.73], [-6.19, -13.71, 15.9], [-6.19, -6.87, 15.9], [-4.13, -8.5, 17.11], [-4.13, -12.07, 17.11], [-4.16, -3.42, 17.1], [-6.2, -5.27, 18.22], [-6.26, -1.66, 18.18], [-6.17, -10.29, 18.02], [-4.23, -0.18, 19.56], [-8.35, -6.7, 19.57], [-6.3, -7.68, 21.42], [-6.31, -12.95, 21.42], [-7.89, -10.31, 20.93], [-2.06, -3.43, 6.6], [-4.13, -5.07, 7.95], [-4.13, -1.79, 7.96], [-10.31, -13.52, 8.6], [-10.31, -7.05, 8.61], [-8.25, -8.4, 10.15], [-8.25, -12.18, 10.15], [-8.25, -3.43, 10.22], [-2.06, -5.35, 11.09], [-2.06, -1.51, 11.09], [-10.31, -10.29, 11.09], [-4.12, -0.02, 12.42], [-8.25, -6.84, 12.43], [-10.31, -8.5, 13.54], [-10.31, -12.08, 13.54], [-2.06, -3.43, 13.54], [-4.12, -5.22, 14.73], [-4.12, -1.64, 14.73], [-4.12, -10.29, 14.73], [-10.31, -13.71, 15.9], [-10.31, -6.87, 15.9], [-8.25, -8.51, 17.1], [-8.25, -12.07, 17.1], [-8.28, -3.45, 17.1], [-2.13, -5.22, 18.19], [-2.08, -1.6, 18.21], [-10.32, -10.29, 18.2], [-8.23, -0.13, 19.63], [-4.11, -6.75, 19.63], [-10.13, -8.57, 21.35], [-10.12, -12.07, 21.36], [-4.28, -10.32, 21.2], [-5.84, -5.75, 34.43], [-4.11, -7.27, 33.99], [-6.48, -7.27, 34.22], [-7.55, -7.27, 32.35], [-5.79, -5.75, 32.0], [-8.13, -5.75, 31.67], [-5.13, -7.27, 30.27], [-7.46, -7.27, 29.93], [-5.68, -5.75, 29.58], [-6.76, -5.75, 28.19], [-4.98, -7.26, 27.84], [-7.31, -7.26, 27.46], [-4.3, -5.74, 26.05], [-6.65, -5.75, 25.73], [-4.88, -7.27, 25.38], [-5.98, -7.26, 23.9], [-4.22, -5.73, 23.72], [-6.58, -5.79, 23.23], [-9.96, -7.27, 34.43], [-8.23, -8.8, 33.99], [-10.6, -8.8, 34.22], [-3.43, -8.8, 32.35], [-9.91, -7.27, 32.0], [-4.01, -7.27, 31.67], [-9.25, -8.8, 30.27], [-3.34, -8.8, 29.93], [-9.8, -7.27, 29.58], [-2.64, -7.27, 28.19], [-9.1, -8.79, 27.84], [-3.18, -8.79, 27.46], [-8.44, -7.26, 26.07], [-2.53, -7.28, 25.73], [-9.0, -8.79, 25.39], [-10.1, -8.79, 23.87], [-8.35, -7.25, 23.74], [-2.47, -7.28, 23.3], [-9.96, -10.32, 34.43], [-8.23, -11.84, 33.99], [-10.6, -11.85, 34.22], [-11.67, -11.84, 32.35], [-9.91, -10.32, 32.0], [-4.01, -10.32, 31.67], [-9.25, -11.84, 30.27], [-11.58, -11.85, 29.93], [-9.8, -10.32, 29.58], [-10.88, -10.32, 28.19], [-9.1, -11.85, 27.84], [-11.42, -11.85, 27.46], [-8.44, -10.32, 26.1], [-10.76, -10.32, 25.74], [-9.0, -11.84, 25.39], [-10.1, -11.85, 23.88], [-8.33, -10.32, 23.72], [-10.65, -10.32, 23.34], [-5.84, -8.8, 34.43], [-4.11, -10.32, 33.99], [-6.48, -10.32, 34.22], [-7.55, -10.32, 32.35], [-5.79, -8.8, 32.0], [-8.13, -8.8, 31.67], [-5.13, -10.32, 30.27], [-7.46, -10.32, 29.93], [-5.68, -8.8, 29.58], [-6.76, -8.8, 28.19], [-4.97, -10.32, 27.84], [-7.31, -10.32, 27.48], [-4.31, -8.79, 26.09], [-6.65, -8.79, 25.78], [-4.88, -10.32, 25.42], [-6.0, -10.32, 23.98], [-4.22, -8.82, 23.72], [-6.57, -8.8, 23.45], [-9.96, -13.37, 34.43], [-4.11, -1.18, 33.99], [-6.48, -1.18, 34.22], [-7.55, -1.17, 32.35], [-9.91, -13.37, 32.0], [-4.01, -13.37, 31.67], [-5.13, -1.18, 30.27], [-7.46, -1.18, 29.93], [-9.8, -13.37, 29.58], [-10.88, -13.37, 28.19], [-4.98, -1.18, 27.84], [-7.3, -1.18, 27.45], [-8.44, -13.38, 26.07], [-10.77, -13.36, 25.73], [-4.88, -1.18, 25.4], [-5.98, -1.18, 23.45], [-8.35, -13.38, 23.74], [-10.71, -13.36, 23.3], [-5.84, -11.84, 34.43], [-4.11, -13.37, 33.99], [-6.48, -13.37, 34.22], [-7.55, -13.37, 32.35], [-5.79, -11.85, 32.0], [-8.13, -11.84, 31.67], [-5.13, -13.37, 30.27], [-7.46, -13.37, 29.93], [-5.68, -11.85, 29.58], [-6.76, -11.84, 28.19], [-4.98, -13.37, 27.83], [-7.31, -13.38, 27.46], [-4.31, -11.85, 26.09], [-6.65, -11.85, 25.78], [-4.87, -13.37, 25.38], [-5.98, -13.37, 23.9], [-4.22, -11.82, 23.72], [-6.57, -11.83, 23.45], [-5.84, -2.7, 34.43], [-4.11, -4.22, 33.99], [-6.48, -4.22, 34.22], [-7.55, -4.22, 32.35], [-5.79, -2.7, 32.0], [-8.13, -2.7, 31.67], [-5.13, -4.22, 30.27], [-7.46, -4.22, 29.93], [-5.68, -2.7, 29.58], [-6.76, -2.7, 28.19], [-4.97, -4.22, 27.82], [-7.3, -4.22, 27.45], [-4.31, -2.7, 26.06], [-6.64, -2.7, 25.74], [-4.88, -4.22, 25.37], [-5.99, -4.24, 23.49], [-4.24, -2.7, 23.73], [-6.61, -2.71, 23.25], [-1.71, -1.18, 34.43], [-8.23, -2.7, 33.99], [-2.36, -2.7, 34.22], [-3.43, -2.7, 32.35], [-1.67, -1.18, 32.0], [-4.01, -1.18, 31.67], [-1.0, -2.7, 30.27], [-3.34, -2.7, 29.93], [-1.56, -1.18, 29.58], [-2.64, -1.18, 28.19], [-0.85, -2.69, 27.82], [-3.18, -2.7, 27.45], [-8.43, -1.18, 26.05], [-2.52, -1.17, 25.73], [-9.0, -2.7, 25.37], [-1.86, -2.68, 23.5], [-8.34, -1.18, 23.72], [-2.46, -1.13, 23.23], [-1.71, -4.22, 34.43], [-8.23, -5.75, 33.99], [-2.36, -5.75, 34.22], [-3.43, -5.75, 32.35], [-1.67, -4.22, 32.0], [-4.01, -4.22, 31.67], [-9.25, -5.75, 30.27], [-3.34, -5.75, 29.93], [-1.56, -4.22, 29.58], [-2.64, -4.22, 28.19], [-9.1, -5.74, 27.84], [-3.18, -5.74, 27.45], [-8.43, -4.22, 26.06], [-2.52, -4.22, 25.74], [-9.0, -5.74, 25.4], [-1.86, -5.74, 23.42], [-8.36, -4.22, 23.73], [-2.48, -4.21, 23.25]], "largest_force_eV_per_A": 0.03}, "run_times": ["structure search with the learned potential PET-MAD and D3 (226 atoms): 430 s on 16 vCPUs (AMD EPYC).", "r²SCAN+rVV10 relaxation of a slab in our DFT code, 3 runs (64 to 226 atoms): 52 to 503 s each on 16 vCPUs (AMD EPYC).", "r²SCAN+rVV10 single point of a slab in our DFT code, 3 runs (64 to 226 atoms): 35 to 298 s each on 16 vCPUs (AMD EPYC, Intel Xeon)."]}